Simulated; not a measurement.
{"formula": "Zr3AlO", "space_group": "Cmcm", "property": "phonon-limited electrical resistivity", "method": {"name": "Harmonic phonons and their coupling to the electrons by linear response in r²SCAN, without spin–orbit coupling, and then the Boltzmann equation, whose result our own script scales to the converged plasma energy", "program": "dft", "known_error": "In our tests it gave 0.35 to 1.6 times the measured resistivities of 37 compounds, and typically 0.85 times."}, "notes": ["The mesh of phonons stands for a supercell 11 Å wide. The electrons' smearing of 0.4 eV, with which the phonons were calculated, can hide a weak charge-density wave. For the sums over the Fermi surface, the phonons and their coupling were interpolated onto a much denser mesh.", "The resistivity that is given without an axis is the inverse of the conductivity's mean over directions, the mean free path is a mean too, and the plasma energy a root mean square.", "In our tests on 20 superconductors, λ in r²SCAN was typically 1.5 times the value inferred from experiment."], "caution": "Some of these results are doubtful; see the notes after them.", "values": {"resistivity_300K_microohm_cm": 38, "resistivity_by_axis_300K_microohm_cm": {"a": 20, "b": 130, "c": 50}, "resistivity_rise_300K_percent_per_K": 0.38, "resistivity_77K_microohm_cm": 5.0, "resistivity_of_8nm_wire_along_best_of_three_axes_300K_microohm_cm": 25, "current_weighted_mean_free_path_300K_nm": 4.5, "drude_lifetime_300K_fs": 9.8, "electronic_thermal_conductivity_by_wiedemann_franz_300K_W_per_m_K": 19, "plasma_energy_eV": 3.6, "plasma_energy_by_axis_eV": {"a": 5.1, "b": 1.9, "c": 3.0}, "root_mean_square_fermi_speed_1e6_m_per_s": 0.43, "states_of_both_spins_at_fermi_level_per_eV_per_atom": 0.48, "electron_phonon_coupling_lambda": 0.41, "transport_electron_phonon_coupling": 0.45, "phonon_energy_below_which_half_of_the_transport_coupling_lies_meV": 20, "phonon_energy_below_which_half_of_the_resistivity_at_77K_lies_meV": 17}, "structure": {"cell": {"a": 3.388, "b": 11.424, "c": 8.91}, "sites": [["Zr", "4c", 0, 0.0462, 0.25], ["Zr", "8f", 0, 0.3673, 0.046], ["Al", "4c", 0, 0.7447, 0.25], ["O", "4a", 0, 0, 0]], "relaxed_in": "r²SCAN", "starting_structure": "a calculated one from the Alexandria database"}, "ground_state": {"method": "r²SCAN", "program": "dft", "energy_above_hull_meV_per_atom": 3, "magnetic_order": "none"}, "notes_on_the_results": {"notes": ["In μΩ cm, the resistivity is 1207 times the transport coupling, λ_tr, over the square of the plasma energy in eV, times 0.93 for how fully 300 K excites the phonons, and times 1.00 for the rest: the current favours the states that scatter least, and the bands change within kT of the Fermi level. The rise with temperature and the value at 77 K are by Ziman's formula, which at 77 K lay 10 to 80% above the full Boltzmann equation in our tests.", "The wire is a square one along a, the best of three directions at right angles, whose walls scatter every electron diffusely. Wires in other directions may differ: in our two tests on cubic metals, they gave up to 7% more in NiAl, and about twice as much in ReO₃.", "The mean free path isn't scaled to the converged plasma energy, and its convergence with the mesh for the Fermi surface wasn't checked. With an eighth of the points on the mesh for the Fermi surface, the resistivity comes out within 1%, and the wire's differs by 1%. The full mesh's density of states is within 3% of the converged one. The phonons' own mesh wasn't refined. At q = (0, 0, 0.5), q = (0, 1, 0), q = (0.5, 0.5, 0) and q = (0.5, 0.5, 0.5) in the reciprocal axes of the cell that is given, where a distortion would double the primitive cell, the phonons are merely interpolated, so an instability there could be missed."]}, "run_times": {"this_property": ["r²SCAN single point, 2 runs (10 atoms): 4 s (81 k-points) and 21 s (576 k-points) on 4 vCPUs (Intel Xeon).", "r²SCAN relaxation (10 atoms, 288 k-points, 4 steps): 47 s on 4 vCPUs (Intel Xeon Platinum 8375C).", "r²SCAN DFPT electron–phonon coupling with its ground state, Boltzmann resistivity and Eliashberg equations (10 atoms, 270 k-points, 10-point q-mesh, 5,120-point fine k- and q-mesh): 33 min on 60 vCPUs (AMD EPYC).", "Together these used 33 vCPU-hours."]}}